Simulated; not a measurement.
{"formula": "ZnCN2", "space_group": "I-42d", "property": "Seebeck coefficient against doping and temperature", "of": {"carriers": "holes"}, "method": {"name": "Boltzmann equation at a constant relaxation time, on r²SCAN's bands with spin–orbit coupling", "program": "The DFT code and BoltzTraP2 26.3.1", "known_error": "In our only tests with gaps over 1 eV in r²SCAN, on three oxides and TiCoSb, whose gaps reach 2.2 eV, it fell short of all 14 measured coefficients, typically by a third."}, "notes": ["BoltzTraP2 interpolated the bands from 110 k-points that symmetry leaves distinct, and misses further points near the edges by about 1 meV.", "Each mass is that of one parabolic band with as many holes and the same conductivity or Seebeck coefficient.", "The values without an axis are for grains of all orientations side by side.", "While one sign of carrier conducts, the coefficient depends on how the relaxation time changes with energy, and not on its length. The second set of values has scattering in proportion to the density of states, which in doped crystals missed measurements by more, nearly always falling short, and sometimes had the wrong sign.", "Doping only moves the Fermi level in the static crystal's bands, which is crude at 10²¹ per cm³. Phonon drag and polarons are left out, and whether the crystal can be so doped or so heated isn't calculated.", "The remaining notes are on the crystal's structure and ground state.", "The gap in r²SCAN is typically 20 to 30% too narrow, by our tests."], "caution": "Some of these results are doubtful; see the notes after them.", "structure": {"cell": {"a": 8.785, "c": 5.412}, "sites": [["Zn", "8d", 0.0464, 0.25, 0.125], ["C", "8d", 0.5686, 0.25, 0.125], ["N", "16e", 0.0724, 0.6913, 0.4201]], "relaxed_in": "r²SCAN", "starting_structure": "a measured one from the Crystallography Open Database"}, "values": {"net_doping_per_cm3": [1e+18, 1e+19, 1e+20, 1e+21], "seebeck_coefficient_microvolt_per_K": {"300 K": [720, 521, 323, 129], "600 K": [786, 587, 389, 194], "900 K": [823, 624, 426, 229]}, "seebeck_coefficient_with_scattering_by_density_of_states_microvolt_per_K": {"300 K": [714, 516, 317, 115], "600 K": [766, 568, 369, 171], "900 K": [800, 602, 403, 206]}, "seebeck_coefficient_by_axis_microvolt_per_K": {"a": {"300 K": [724, 525, 327, 134], "600 K": [787, 589, 391, 194], "900 K": [823, 625, 427, 229]}, "c": {"300 K": [718, 519, 321, 126], "600 K": [785, 586, 388, 194], "900 K": [823, 624, 426, 229]}}, "conductivity_over_relaxation_time_1e18_per_ohm_m_s": {"300 K": [0.013, 0.13, 1.3, 12], "600 K": [0.012, 0.12, 1.2, 12], "900 K": [0.011, 0.11, 1.1, 11]}, "conductivity_over_relaxation_time_by_axis_1e18_per_ohm_m_s": {"a": {"300 K": [0.0058, 0.058, 0.58, 5.7], "600 K": [0.0056, 0.056, 0.56, 5.5], "900 K": [0.0052, 0.052, 0.52, 5.1]}, "c": {"300 K": [0.027, 0.27, 2.6, 25], "600 K": [0.024, 0.24, 2.4, 24], "900 K": [0.023, 0.23, 2.3, 22]}}, "fermi_level_below_the_valence_band_top_eV": {"300 K": [-0.17, -0.11, -0.04, 0.04], "600 K": [-0.37, -0.25, -0.13, 0.01], "900 K": [-0.59, -0.41, -0.23, -0.04]}, "conductivity_mass_in_electron_masses": {"300 K": [2.2, 2.2, 2.2, 2.3], "600 K": [2.4, 2.4, 2.4, 2.4], "900 K": [2.6, 2.6, 2.6, 2.6]}, "seebeck_mass_in_electron_masses": {"300 K": [5.8, 5.8, 5.7, 4.9], "600 K": [4.8, 4.8, 4.8, 4.6], "900 K": [4.3, 4.3, 4.3, 4.1]}, "highest_power_factor_over_relaxation_time_1e10_W_per_m_K2_s": {"300 K": 21, "600 K": 43, "900 K": 56}, "doping_at_that_power_factor_per_cm3": {"300 K": 6e+20, "600 K": 1e+21, "900 K": 1e+21}, "seebeck_coefficient_at_that_power_factor_microvolt_per_K": {"300 K": 172, "600 K": 194, "900 K": 229}, "gap_of_these_bands_eV": 3.86}, "ground_state": {"method": "r²SCAN", "program": "dft", "energy_above_hull_meV_per_atom": 0, "magnetic_order": "none"}, "notes_on_the_results": {"notes": ["The bands have a gap of 3.86 eV, against a gap of 3.86 eV without spin–orbit coupling.", "Within 0.3 eV of their top, the valence bands have maxima at the zone-boundary point k = (0.5, 0, 0.5) (one valley), at the zone-boundary point k = (0.5, 0, 0.5) (4 valleys, 0.08 eV lower), at a point near k = (0.01, 0, 0.51) (2 valleys, 0.20 eV lower) and at the zone-boundary point k = (0.5, 0.5, 0.5) (2 valleys, 0.25 eV lower). Here k is in the reciprocal axes of the conventional cell. Valleys with a barrier of under 15 meV between them count as one.", "The highest power factor is sought among the dopings of 10¹⁷ to 10²¹ per cm³ that give the coefficient the carriers' own sign, and leave the Fermi level within 0.5 eV of the gap. At 600 and 900 K it is still rising at one of those limits.", "The remaining notes are on the crystal's structure and ground state.", "Learned potentials relaxed some other structures of this formula and put them higher, and DFT didn't calculate them, so one may still be lower."]}, "run_times": {"this_property": ["r²SCAN+SOC single point with band energies, 3 runs (16 atoms, 45 k-points): from 13 s (bands at 12 k-points) to 54 s (bands at 109 k-points) on 16 vCPUs (AMD EPYC), summing to 88 s.", "BoltzTraP2, band interpolation and Boltzmann transport (16 atoms, 16 bands, 110 irreducible k-points): 6 s on 4 vCPUs (AMD EPYC).", "BoltzTraP2, band interpolation and search for valleys (16 atoms, 16 bands, 110 irreducible k-points): 4 s on 4 vCPUs (AMD EPYC).", "Together these used 24 vCPU-minutes."]}}